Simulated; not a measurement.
{"formula": "Nb2IrSe6", "space_group": "C2/m", "property": "optical response and colour of a metal", "method": {"name": "r²SCAN+rVV10", "program": "dft", "known_error": "In our tests on 21 metals, its reflectance near 633 nm missed the measured one by 4 percentage points in the median, but by 19 to 28 in copper, TiN and AuAl₂, and in an earlier test by 38 in VN."}, "notes": ["The spectrum is that of independent particles, without local fields or spin–orbit coupling. The free electrons' damping isn't calculated, but taken as 0.1 eV. The transitions between bands are smeared by 0.1 eV, and their lifetimes, which would smooth peaks and dips, are left out.", "A reflectance is a flat surface's at normal incidence, and the colour is that of its mirror reflection in daylight. They and ε are means over polarisations. The film is free-standing and has that mean ε, and the sunlight is AM1.5G. The sphere is far smaller than the wavelength, and a value for a range is a mean over photon energy.", "The lowest plasmon is taken as the first energy at which ε₁ rises through zero with an ε₂ under 2, or under 5 if that zero is sharp. The strongest peak of energy loss can lie far higher. Over 8 eV ε₁ often grazes zero, so the plasmon can be many eV wide, and another zero could have counted. Its energy hasn't been tested against measurement."], "caution": "Some of these results are doubtful; see the notes after them.", "values": {"unscreened_plasma_energy_of_free_electrons_eV": 1.97, "least_unscreened_plasma_energy_over_polarisations_eV": 0.4, "polarisation_of_plasmon_and_onset": "in the direction in which the crystal conducts best", "lowest_plasmon_eV": 20.9, "interband_onset_eV": null, "reflectance_percent": {"450 nm": 39, "550 nm": 37, "633 nm": 35, "650 nm": 34}, "permittivity_at_633_nm": {"ε1": 13, "ε2": 6.2}, "interband_ε2": {"0.5 eV": 7.2, "0.75 eV": 2.6, "1 eV": 4.2, "1.25 eV": 5.6, "1.5 eV": 5.9, "2 eV": 6.4, "3 eV": 11, "5 eV": 10}, "colour_CIELAB": {"L*": 67, "a*": -1, "b*": -3, "C*": 3}, "sunlight_absorbed_by_an_opaque_piece_percent": 64, "daylight_through_a_10_nm_film_percent": 41, "width_of_hyperbolic_range_eV": 0.35, "absorption_of_a_small_sphere_in_water_um2_per_um3": {"400 to 700 nm": 7.4, "700 to 1350 nm": 3.3}, "mean_interband_ε2_from_800_to_2500_nm": 4.6}, "structure": {"cell": {"a": 12.918, "b": 3.533, "c": 10.111, "beta": 119.98}, "sites": [["Ir", "2a", 0, 0, 0], ["Nb", "4i", 0.3499, 0, 0.7004], ["Se", "4i", 0.011, 0, 0.7532], ["Se", "4i", 0.3229, 0, 0.415], ["Se", "4i", 0.3421, 0, 0.9398]], "relaxed_in": "r²SCAN+rVV10", "starting_structure": "a calculated one from the Alexandria database"}, "ground_state": {"method": "r²SCAN+rVV10", "program": "dft", "energy_above_hull_meV_per_atom": 85, "magnetic_order": "none"}, "notes_on_the_results": {"notes": ["The free electrons' plasma energy is 1.97 eV (3.3 along b, 0.6 at 52° from c and 0.4 at 22° from a). The plasmon is given for light polarised in the direction in which the crystal conducts best. That polarisation's ε₁ first rises through zero at 0.79 eV, but with an ε₂ of 6.5 that is too damped to count as a plasmon. The lowest zero that is sharp, or has little loss, is the plasmon at 20.90 eV.", "Up to 8 eV, the mean ε₂ of the transitions between bands has local peaks of 8.1 at 0.4 eV and 13 at 4.4 eV. For light polarised in the direction in which the crystal conducts best, the ε₂ of the transitions between bands is already over 1 at 0.3 eV, the lowest energy that is looked at, so no onset is given. A clear window, in which it stays under 1 just above the plasmon, is looked for only where the plasmon lies under 5 eV.", "At 633 nm, depending on the polarisation, the reflectance runs from 33 to 38%, a contrast of 6 points by the unrounded values.", "Between 0.5 and 5 eV, a small sphere of it in water absorbs with its most prominent peak at 0.75 eV, where its cross-section for each volume is 4.2 μm² per μm³ and ε is −2.4 + 6.8i for the polarisation that absorbs most. By 5 eV that cross-section has risen further, to 41. The sphere's plasmon needs ε₁ near −3.5 and a small ε₂.", "From 0.3 eV, the lowest energy that is looked at, to 0.65 eV the crystal is hyperbolic: ε₁ is negative for one polarisation and positive for another, and in both larger in size than ε₂. The loss matters least at 0.33 eV, where ε is −74 + 30i along b and 12 + 2.7i at 19° from a. Its upper end is set by the negative ε₁, and just beyond it ε is −8.2 + 8.3i along b.", "Local fields would change ε most for light polarised perpendicular to its layers. Its free electrons move almost only along one direction. Such a metal often opens a gap by a Peierls distortion, which needs a larger cell or less symmetry than the relaxation allows."]}, "run_times": {"this_property": ["r²SCAN+rVV10 single point with independent-particle optics (9 atoms, 400 k-points, 143 bands, k·p interpolation between the k-points): 48 s on 16 vCPUs (AMD EPYC)."]}}